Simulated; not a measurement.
{"material": "amorphous B₇₀Si₁₆Al₁₄ oxide", "nominal_atomic_percent": {"Al": 5.43, "B": 27.13, "O": 61.24, "Si": 6.2}, "how_its_cells_were_made": "The learned potential PET-MAD-S 1.6 cooled 6 melts of about 98 atoms (starting temperature 3200 to 3800 K) at 87 to 100 K/ps, with its pressure corrected to DFT's, to 45% of their starting temperature, and then to 300 K in a few ps. VASP, in r²SCAN+rVV10 without spin, then relaxed each glass's atoms and volume at 0 K. Springs kept the hot anions from pairing. So fast a quench leaves more disorder than a real glass has, and the composition may really crystallise or unmix.", "cell": "Number 6 of 6. One cell's values scatter about the glass's.", "atoms_in_the_cell": {"Al": 5, "B": 27, "O": 62, "Si": 7}, "structure": {"method": "A learned potential's quench, last relaxed in r²SCAN+rVV10 by our DFT code.", "cubic_cell_side_angstrom": 10.805, "positions_angstrom": {"Al": [[0.7, 6.7, 1.57], [5.76, 9.06, 9.18], [0.35, 0.21, 7.85], [4.61, 8.67, 6.6], [2.4, 6.61, 10.28]], "B": [[0.65, 2.55, 6.41], [7.55, 8.16, 7.19], [9.59, 8.52, 0.11], [9.6, 0.03, 10.33], [1.55, 10.57, 2.42], [7.34, 0.56, 10.23], [3.7, 7.12, 2.01], [8.72, 0.97, 3.03], [5.19, 7.54, 3.96], [9.38, 9.45, 6.12], [7.83, 4.03, 2.07], [2.36, 6.76, 6.45], [7.14, 4.14, 4.5], [4.93, 6.88, 10.61], [7.38, 6.52, 3.82], [7.15, 2.2, 6.0], [0.15, 9.02, 3.98], [1.24, 10.62, 10.69], [9.41, 1.79, 5.31], [4.17, 2.64, 7.8], [0.0, 5.78, 6.5], [9.84, 2.77, 1.52], [10.02, 4.95, 8.72], [4.19, 3.32, 3.65], [5.13, 0.71, 6.47], [8.81, 7.04, 9.04], [6.64, 0.47, 1.71]], "O": [[4.5, 2.17, 3.0], [2.52, 7.19, 1.32], [3.73, 3.87, 7.39], [3.47, 3.32, 4.77], [6.35, 7.2, 3.26], [10.15, 9.08, 5.04], [4.03, 6.28, 9.83], [0.98, 0.01, 1.19], [2.28, 3.3, 10.15], [5.79, 7.84, 10.45], [10.5, 7.78, 0.72], [10.33, 5.81, 5.23], [4.77, 10.31, 6.08], [4.76, 6.4, 1.28], [4.21, 1.61, 6.95], [1.83, 7.86, 9.31], [9.79, 10.3, 7.08], [8.87, 3.71, 1.28], [6.61, 10.48, 9.58], [5.22, 7.78, 5.23], [1.21, 5.48, 0.16], [8.13, 8.86, 6.19], [0.03, 5.49, 2.62], [2.38, 10.15, 10.19], [8.67, 0.86, 9.85], [4.57, 3.92, 0.5], [8.51, 2.32, 6.19], [0.77, 10.08, 3.42], [10.71, 2.13, 5.33], [2.95, 5.74, 5.71], [8.93, 0.92, 4.37], [3.65, 1.5, 0.63], [8.8, 8.14, 9.84], [3.98, 7.62, 3.2], [7.76, 3.6, 3.37], [9.59, 1.63, 2.2], [1.06, 6.55, 6.9], [4.53, 2.46, 9.12], [6.53, 3.27, 5.37], [0.28, 2.98, 0.99], [1.71, 10.02, 7.68], [6.82, 4.8, 1.53], [4.62, 4.53, 3.1], [1.38, 3.71, 6.21], [0.7, 1.86, 7.55], [5.39, 10.78, 1.97], [0.13, 0.13, 9.79], [4.14, 9.22, 8.55], [7.62, 0.26, 2.63], [6.89, 1.2, 0.57], [10.08, 5.05, 7.38], [8.65, 6.8, 3.45], [0.35, 7.74, 3.42], [8.25, 7.15, 7.81], [7.09, 5.47, 4.69], [2.85, 0.07, 2.7], [3.03, 7.86, 6.79], [9.37, 5.88, 9.48], [10.64, 3.92, 9.36], [6.47, 1.13, 6.43], [9.37, 9.86, 0.44], [6.25, 8.39, 7.6]], "Si": [[0.85, 3.9, 10.59], [3.76, 2.78, 10.49], [2.9, 4.17, 6.02], [2.52, 9.22, 8.78], [5.23, 4.81, 1.64], [10.19, 6.4, 3.77], [4.07, 0.91, 2.07]]}}, "density": {"method": "The volume that VASP's r²SCAN+rVV10 gave after the learned potential's quench.", "known_error": "It was 4% from the measured density (root mean square) in 45 oxide glasses and dense films.", "g_per_cm3": 2.13}, "thermal_conductivity": {"method": "Calculated by the harmonic theory of Allen and Feldman, in r²SCAN+rVV10 without spin, by our plane-wave PAW DFT code. That relaxed the cell's atoms again at its volume, to 0.003 eV/Å, and found its force constants by perturbation theory, at 500 eV and Γ. They were interpolated to 4×4×4 wavevectors, with the long-ranged forces of the Born charges. A mode's diffusivity sums its couplings to the others by the heat flux, and we gave that sum's delta function a Gaussian's standard deviation of 1.9 meV, which is four spacings of the lower half of the modes. The modes have Bose–Einstein statistics, and the structure is frozen at every temperature. Anharmonicity, the long free paths of sound waves, any electrons' heat and a film's interfaces are left out.", "known_error": "It usually reads low, and it failed its check on films. For about 55 bulk oxide glasses at room temperature, it gave a median 0.8 of the measured value, and 0.65 to 1.1 for eight in ten. About a quarter of those were measured as diffusivities, which we multiplied by our own heat capacities. For 19 oxide and nitride films the median was 0.8 too, but that range was 0.5 to 1.6, and it predicted the changes between one laboratory's films no better than assuming none. In–Zn and In–Ga–Zn oxides read 0.45 to 0.75, and no oxide of Hf or Zr could be checked. Other temperatures are nearly unchecked, and the cold values can be much lower still, as Si₃N₄'s was at 100 K.", "at_300_k_w_per_m_k": 0.679, "along_x_y_and_z_at_300_k_w_per_m_k": [0.79, 0.542, 0.706], "by_temperature_w_per_m_k": {"100 K": 0.34, "150 K": 0.457, "200 K": 0.548, "250 K": 0.62, "300 K": 0.679, "400 K": 0.77, "500 K": 0.835, "600 K": 0.883}}, "dielectric_response": {"method": "Perturbation theory in r²SCAN+rVV10 by our DFT code, on a shifted 2×2×2 mesh, with the ions' part from the harmonic modes at Γ. One soft mode can dominate that part in a cell.", "known_error": "These weren't themselves checked against measurements. In 356 oxide cells both constants were a median 2% above those of a method in VASP, whose static constant erred by about 25% against measured oxides. That one was 1.6 to 1.8 times too high for five of nine films with much La or Zr, and only 0.4 to 0.6 of the four highest measured constants, those of Nb₂O₅, SrTa₂O₆, LaLuO₃ and a bismuth borate.", "electronic_dielectric_constant": 2.26, "static_dielectric_constant": 4.27, "mean_born_charges_e": {"Al": 2.78, "B": 2.25, "O": -1.58, "Si": 3.28}}, "run_times": ["r²SCAN+rVV10 relaxation, perturbation theory with a field and Allen–Feldman sums in our DFT code (101 atoms): 335 s on 16 vCPUs (AMD EPYC)."]}